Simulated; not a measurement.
{"formula": "KHTeOF4", "space_group": "P2_1", "property": "Seebeck coefficient against doping and temperature", "of": {"carriers": "holes"}, "method": {"name": "Boltzmann equation at a constant relaxation time, on r²SCAN's bands with spin–orbit coupling", "program": "The DFT code and BoltzTraP2 26.3.1", "known_error": "In our only tests with gaps over 1 eV in r²SCAN, on three oxides and TiCoSb, whose gaps reach 2.2 eV, it fell short of all 14 measured coefficients, typically by a third."}, "notes": ["BoltzTraP2 interpolated the bands from 187 k-points that symmetry leaves distinct, and misses further points near the edges by about 1 meV.", "Each mass is that of one parabolic band with as many holes and the same conductivity or Seebeck coefficient.", "While one sign of carrier conducts, the coefficient depends on how the relaxation time changes with energy, and not on its length. The second set of values has scattering in proportion to the density of states, which in doped crystals missed measurements by more, nearly always falling short, and sometimes had the wrong sign.", "Doping only moves the Fermi level in the static crystal's bands, which is crude at 10²¹ per cm³. Phonon drag and polarons are left out, and whether the crystal can be so doped or so heated isn't calculated.", "The remaining notes are on the crystal's structure and ground state.", "The gap of a halide in r²SCAN is typically 25 to 35% too narrow, by our tests."], "caution": "Some of these results are doubtful; see the notes after them.", "values": {"net_doping_per_cm3": [1e+18, 1e+19, 1e+20, 1e+21], "seebeck_coefficient_microvolt_per_K": {"300 K": [813, 615, 416, 214], "600 K": [840, 642, 443, 241], "900 K": [849, 651, 452, 250]}, "seebeck_coefficient_with_scattering_by_density_of_states_microvolt_per_K": {"300 K": [820, 622, 424, 224], "600 K": [861, 662, 464, 263], "900 K": [881, 683, 484, 284]}, "seebeck_coefficient_by_axis_microvolt_per_K": {"best conducting": {"300 K": [811, 613, 414, 212], "600 K": [835, 636, 437, 235], "900 K": [841, 643, 444, 241]}, "second": {"300 K": [823, 624, 426, 223], "600 K": [866, 668, 470, 270], "900 K": [882, 683, 485, 284]}, "third": {"300 K": [824, 625, 427, 232], "600 K": [875, 677, 478, 278], "900 K": [887, 689, 490, 289]}}, "conductivity_over_relaxation_time_1e18_per_ohm_m_s": {"300 K": [0.0029, 0.029, 0.29, 2.9], "600 K": [0.0026, 0.026, 0.26, 2.6], "900 K": [0.0023, 0.023, 0.23, 2.2]}, "conductivity_over_relaxation_time_by_axis_1e18_per_ohm_m_s": {"best conducting": {"300 K": [0.0075, 0.074, 0.75, 7.5], "600 K": [0.0066, 0.066, 0.66, 6.5], "900 K": [0.0056, 0.056, 0.56, 5.4]}, "second": {"300 K": [0.00085, 0.0085, 0.085, 0.87], "600 K": [0.00089, 0.0089, 0.089, 0.89], "900 K": [0.00089, 0.0089, 0.089, 0.9]}, "third": {"300 K": [0.00036, 0.0036, 0.036, 0.36], "600 K": [0.0004, 0.004, 0.04, 0.41], "900 K": [0.00042, 0.0042, 0.042, 0.42]}}, "fermi_level_below_the_valence_band_top_eV": {"300 K": [-0.19, -0.13, -0.07, 0.0], "600 K": [-0.42, -0.3, -0.18, -0.05], "900 K": [-0.65, -0.48, -0.3, -0.11]}, "conductivity_mass_in_electron_masses": {"300 K": [9.8, 9.8, 9.8, 9.7], "600 K": [11, 11, 11, 11], "900 K": [12, 12, 12, 13]}, "seebeck_mass_in_electron_masses": {"300 K": [12, 12, 12, 11], "600 K": [7.3, 7.3, 7.3, 6.8], "900 K": [5.2, 5.2, 5.2, 4.9]}, "highest_power_factor_over_relaxation_time_1e10_W_per_m_K2_s": {"300 K": 13, "600 K": 15, "900 K": 14}, "doping_at_that_power_factor_per_cm3": {"300 K": 1e+21, "600 K": 1e+21, "900 K": 1e+21}, "seebeck_coefficient_at_that_power_factor_microvolt_per_K": {"300 K": 214, "600 K": 241, "900 K": 250}, "gap_of_these_bands_eV": 5.74}, "structure": {"cell": {"a": 4.965, "b": 6.824, "c": 7.575, "beta": 105.94}, "sites": [["K", "2a", 0.1686, 0, 0.2911], ["H", "2a", 0.25, 0.4582, 0.3713], ["Te", "2a", 0.4436, 0.9358, 0.8294], ["O", "2a", 0.4304, 0.393, 0.3844], ["F", "2a", 0.0866, 0.0158, 0.6321], ["F", "2a", 0.1722, 0.3418, 0.0387], ["F", "2a", 0.3389, 0.6509, 0.7809], ["F", "2a", 0.4009, 0.7038, 0.179]], "relaxed_in": "r²SCAN", "starting_structure": "a calculated one from the Materials Project"}, "ground_state": {"method": "r²SCAN", "program": "dft", "energy_above_hull_meV_per_atom": 0, "magnetic_order": "none"}, "notes_on_the_results": {"notes": ["The holes are so heavy that they may hop rather than move in bands, which the calculation assumes.", "The bands have a gap of 5.74 eV, against a gap of 5.83 eV without spin–orbit coupling.", "Within 0.3 eV of their top, the valence bands have maxima at the zone-boundary point k = (0.5, 0.5, 0) (one valley, shared by 2 bands). Here k is in the reciprocal axes of the conventional cell. Valleys with a barrier of under 15 meV between them count as one.", "The values without an axis are for grains of all orientations side by side. In so low a symmetry the axes are the conductivity's principal ones, which are found anew at each doping and temperature. It can conduct under 5% as well along the third as it does at best, so the coefficient there is of little use.", "The highest power factor is sought among the dopings of 10¹⁷ to 10²¹ per cm³ that give the coefficient the carriers' own sign, and leave the Fermi level within 0.5 eV of the gap. At 300, 600 and 900 K it is still rising at one of those limits.", "The remaining notes are on the crystal's structure and ground state.", "The crystal's relaxation moved far from the starting structure."]}, "run_times": {"this_property": ["r²SCAN+SOC single point with band energies, 3 runs (16 atoms, 40 k-points): from 14 s (bands at 5 k-points) to 37 s (bands at 170 k-points) on 16 vCPUs, summing to 76 s.", "BoltzTraP2, band interpolation and Boltzmann transport (16 atoms, 16 bands, 187 irreducible k-points): 5 s on 4 vCPUs (AMD EPYC).", "BoltzTraP2, band interpolation and search for valleys (16 atoms, 16 bands, 187 irreducible k-points): 2 s on 4 vCPUs (AMD EPYC).", "Together these used 21 vCPU-minutes."]}}